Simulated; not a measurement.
{"formula": "Na3Si17", "space_group": "Fd-3m", "property": "the elastic constants, and the bulk, shear and Young's moduli, in a hybrid", "method": {"name": "small strains in a hybrid, starting from the crystal as relaxed in B3LYP", "program": "dft", "run_in": "B3LYP", "in_general": "The crystal is strained slightly along each independent direction, in the hybrid that relaxed it and its own magnetic order. Each cell's atoms are relaxed on a coarse k-mesh, and r²SCAN's change of stress on a fine one corrects for that, except in a magnetic or correlated insulator, or where a strain nearly closes r²SCAN's gap. The moduli are Hill's means at 0 K. The DFT code relaxes the crystal and each strained cell's atoms, and gives the stresses. Our own scripts combine them and fit the constants."}, "values": {"bulk_modulus_in_GPa": null, "shear_modulus_in_GPa": null, "Young's_modulus_in_GPa": null}, "structure": {"origin_choice": 2, "cell": {"a": 14.89}, "sites": [["Na", "8a", 0.125, 0.125, 0.125], ["Na", "16d", 0.5, 0.5, 0.5], ["Si", "8b", 0.375, 0.375, 0.375], ["Si", "32e", 0.2825, 0.2825, 0.2825], ["Si", "96g", 0.0672, 0.0672, 0.8708]], "relaxed_in": "B3LYP", "starting_structure": "a measured one from the Crystallography Open Database"}, "notes_on_the_results": {"notes": ["There are no elastic constants in B3LYP. The strained cells are first relaxed in r²SCAN, from the hybrid's structure. There a strain of about 2% moves atoms by up to 0.66 Å, too far for the stresses to be taken as linear in it. So in that functional, and at that lattice, the crystal is very soft along that motion, or unstable."]}, "run_times": {"this_calculation": ["r²SCAN relaxation in a fixed cell for the elastic constants, 3 runs (40 atoms, 6×6×6 k-mesh): from 38 s (3 steps) to 7.9 min (13 steps) on 16 vCPUs (Intel Xeon), summing to 16 min."]}}